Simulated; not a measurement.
{"material": "RuAl(110) on ZrO₂(001) (tetragonal zirconia structure)", "family": "metal films on oxides and halides", "design": {"metal": "RuAl(110)", "substrate": "t-ZrO2(001)"}, "interface": "RuAl(110) on ZrO₂(001) (tetragonal zirconia structure)", "metal_structure": "caesium chloride", "model": "A clean film on a clean face, at 0 K. It is strained to a common cell with at least six of its atoms to a layer, and never to a smaller one or a multiple of that, even where the two lattices match, so it usually meets the face at many different sites. The work of adhesion is the work to part them, or twice the metal's surface energy if that is less. The contact angle follows from it by the Young–Dupré equation.", "method": "r²SCAN+rVV10 with PAW at 450 eV, in the DFT code. The learned potential PET-MAD searched for the face's reconstruction and the film's placing, and DFT relaxed the lowest that it found, with the ceramic's lower half held and the film's outer layers rigid. There is no dipole correction. Each material's crystal and surface energy, and an insulator's band edges, were calculated once beforehand, and aren't among this design's timed runs.", "check_against_measurements": {"summary": "The work of adhesion was compared with published wetting, mostly read at second hand (Harding 1970, Ogino 1973, Li 1992, Gladkikh 2015, and others). Nearly all is of liquid drops, whose works were divided by 0.78, the median ratio of the liquids' measured tensions to the calculated surface energies. On 46 pairs, changes were 0.73 J/m² off, against 0.84 for predicting none, but changes of substrate alone were no better than predicting none, and Fe, Co and Ni on silica came out about 1 J/m² too low. So the least change is supported only for a change of metal. A single contact angle, fitted to all pairs, does better, at 0.60. Pairs that reacted in the laboratory were left out, though some are allowed here, such as Ti on MgO. The angle was not scored, and the height and the barrier are unchecked. Three pairs that were found later, on Y₂O₃ and BaTiO₃, were missed by 0.4 to 0.6 J/m², and leave those figures nearly as they are. Only 16 of the listed crystals were compared, so the rest are unchecked, as are films of Sb, Bi and compounds.", "properties": {"work of adhesion": {"bar": "missed, with an error in a change of 0.73 J/m² where at most 0.45 was allowed, and 73% of signs right where 80% were needed", "least_change_taken_as_resolved": "0.8 J/m²"}}, "failed": {"a work of adhesion's change between two substrates": "an error in a change of 0.68 J/m², against a bar of 0.45 and 0.60 for predicting no change"}}, "warnings": ["The film is perfectly ordered, and none of its elements is let gather at a face. Its contact angle is only formal."], "work_of_adhesion_J_per_m2": 1.58, "work_to_part_J_per_m2": 1.58, "work_to_part_before_sides_relax_J_per_m2": 2.22, "work_to_part_by_PET_MAD_J_per_m2": 1.3, "given_back_as_sides_relax_J_per_m2": {"film": 0.11, "ceramic": 0.53}, "contact_angle_degrees": 115, "metal_surface_energy_J_per_m2": 2.7, "ceramic_surface_energy_mean_of_both_faces_J_per_m2": 1.67, "first_layer_above_highest_ceramic_atom_angstrom": 1.64, "first_layer_to_nearest_ceramic_atom": {"Al–O": {"least_angstrom": 1.84, "mean_angstrom": 2.12, "film_atoms": 6, "film_atoms_near_the_least": 5, "near_means_within_angstrom": 0.35}, "Al–Zr": {"least_angstrom": 3.03, "mean_angstrom": 3.13, "film_atoms": 6, "film_atoms_near_the_least": 6, "near_means_within_angstrom": 0.35}, "Ru–O": {"least_angstrom": 2.0, "mean_angstrom": 2.28, "film_atoms": 6, "film_atoms_near_the_least": 5, "near_means_within_angstrom": 0.35}, "Ru–Zr": {"least_angstrom": 2.75, "mean_angstrom": 3.0, "film_atoms": 6, "film_atoms_near_the_least": 4, "near_means_within_angstrom": 0.35}}, "in_the_top_angstrom_of_a_cell_of_the_bare_face": "1 O and 1 Zr", "area_angstrom2": 77.5, "film_principal_strains": [0.0453, -0.0144], "angle_as_laid_between_film_shortest_in_plane_bond_and_face_shortest_repeat_degrees": 26.6, "k_mesh": [5, 2, 1], "electron_barrier_with_HSE06_edges_eV": 1.4, "ceramic_HSE06_gap_on_its_mesh_eV": 5.71, "barrier_range_over_the_middle_atoms_eV": 0.39, "barrier_definition": "The bulk's HSE06 conduction edge, lined up on the electrostatic potential at the slab's middle atoms, less the slab's r²SCAN+rVV10 Fermi level. The range is the span of those atoms' line-ups. That span is between single sites of a thin, relaxed slab, and isn't the mean's error. In 173 test designs the innermost atoms alone moved the mean by at most about 0.25 eV.", "bulk_HSE06_and_r2SCAN_edges_seconds_on_16_CPUs": 43, "crystals": ["RuAl is indexed in Pm-3m, with a = 2.977 Å, as DFT relaxed it. It started from the Crystallography Open Database's entry 1527371, which PET-MAD relaxed first."], "structure_relaxed_by_PET_MAD": {"cell_angstrom": [[3.593, 3.593, 0.0], [-10.78, 10.78, 0.0], [0.0, 0.0, 28.784]], "elements": ["O", "O", "O", "O", "O", "O", "Zr", "Zr", "Zr", "Zr", "Zr", "Zr", "O", "O", "O", "O", "O", "O", "O", "O", "O", "O", "O", "O", "Zr", "Zr", "Zr", "Zr", "Zr", "Zr", "O", "O", "O", "O", "O", "O", "O", "O", "O", "O", "O", "O", "Zr", "Zr", "Zr", "Zr", "Zr", "Zr", "O", "O", "O", "O", "O", "O", "O", "O", "O", "O", "O", "O", "Zr", "Zr", "Zr", "Zr", "Zr", "Zr", "O", "O", "O", "O", "O", "O", "Al", "Al", "Al", "Al", "Al", "Al", "Ru", "Ru", "Ru", "Ru", "Ru", "Ru", "Al", "Al", "Al", "Al", "Al", "Al", "Ru", "Ru", "Ru", "Ru", "Ru", "Ru", "Al", "Al", "Al", "Al", "Al", "Al", "Ru", "Ru", "Ru", "Ru", "Ru", "Ru", "Al", "Al", "Al", "Al", "Al", "Al", "Ru", "Ru", "Ru", "Ru", "Ru", "Ru"], "positions_angstrom": [[-5.426, 7.185, 5.5], [-5.426, 10.779, 5.5], [-1.832, 3.592, 5.5], [-1.832, 7.185, 5.5], [-9.019, 10.779, 5.5], [1.761, 3.592, 5.5], [-3.631, 10.779, 6.444], [-7.224, 10.779, 6.444], [-0.037, 7.185, 6.444], [-3.631, 7.185, 6.444], [3.556, 3.592, 6.444], [-0.037, 3.592, 6.444], [-7.218, 8.982, 7.387], [-7.218, 12.576, 7.387], [-3.624, 5.389, 7.387], [-3.624, 8.982, 7.387], [-0.031, 1.795, 7.387], [-0.031, 5.389, 7.387], [-5.412, 7.186, 8.101], [-5.412, 10.779, 8.101], [-1.818, 3.592, 8.101], [-1.818, 7.186, 8.101], [-9.006, 10.779, 8.101], [1.775, 3.592, 8.101], [-5.389, 8.983, 9.085], [-8.983, 8.983, 9.085], [-1.796, 5.389, 9.085], [-5.389, 5.389, 9.085], [-8.983, 12.576, 9.085], [-1.796, 1.796, 9.085], [-7.187, 8.984, 10.118], [-7.187, 12.577, 10.118], [-3.594, 5.39, 10.118], [-3.594, 8.984, 10.118], [-0.0, 1.797, 10.118], [-0.0, 5.39, 10.118], [-5.388, 7.18, 10.737], [-5.393, 10.786, 10.73], [-1.803, 3.563, 10.723], [-1.809, 7.197, 10.775], [-8.989, 10.786, 10.732], [1.788, 3.613, 10.766], [-3.581, 10.738, 11.686], [-7.186, 10.787, 11.673], [0.016, 7.147, 11.718], [-3.586, 7.136, 11.746], [-7.196, 14.446, 11.722], [-0.034, 3.63, 11.717], [-7.218, 8.973, 12.727], [-7.185, 12.595, 12.734], [-3.748, 5.322, 12.784], [-3.74, 8.971, 12.741], [0.113, 1.86, 12.802], [-0.349, 5.385, 12.631], [-5.495, 7.16, 13.361], [-5.43, 10.786, 13.385], [-1.914, 3.485, 13.42], [-2.123, 7.16, 13.513], [-9.008, 10.8, 13.336], [1.936, 3.688, 13.418], [-5.445, 8.951, 14.276], [-5.369, 12.597, 14.233], [-1.886, 5.331, 14.372], [-1.844, 8.985, 14.37], [1.895, 1.814, 14.272], [1.979, 5.389, 14.524], [-7.246, 9.429, 15.278], [-7.096, 12.481, 15.379], [-3.739, 4.741, 15.349], [-3.702, 9.136, 15.392], [0.287, 2.429, 15.401], [0.028, 5.303, 15.03], [-1.068, 7.671, 17.034], [1.859, 7.147, 17.247], [-0.53, 11.79, 17.018], [-6.552, 13.222, 17.07], [-3.497, 12.43, 17.052], [-5.986, 17.397, 17.059], [0.667, 9.533, 16.963], [0.069, 5.353, 17.025], [-2.404, 10.134, 16.949], [-4.583, 14.824, 16.905], [-5.324, 10.735, 17.207], [-7.706, 15.509, 16.966], [-0.849, 9.816, 19.071], [2.133, 9.236, 19.098], [-3.785, 10.404, 19.142], [-6.188, 15.198, 19.062], [-3.263, 14.628, 19.141], [-9.177, 15.808, 19.1], [0.342, 7.423, 19.144], [-7.396, 17.625, 19.139], [-2.625, 8.004, 19.069], [-5.025, 12.824, 19.073], [-1.998, 12.203, 19.086], [-8.033, 13.424, 19.056], [-1.127, 7.726, 21.179], [1.867, 7.127, 21.179], [-0.528, 11.919, 21.179], [-6.517, 13.117, 21.179], [-3.523, 12.518, 21.179], [-5.918, 17.309, 21.179], [0.67, 9.523, 21.179], [0.071, 5.331, 21.179], [-2.325, 10.122, 21.179], [-4.721, 14.913, 21.179], [-5.32, 10.721, 21.179], [-7.715, 15.512, 21.179], [-0.828, 9.822, 23.284], [2.167, 9.224, 23.284], [-3.822, 10.422, 23.284], [-6.218, 15.213, 23.284], [-3.223, 14.614, 23.284], [-9.213, 15.812, 23.284], [0.37, 7.427, 23.284], [-7.416, 17.608, 23.284], [-2.624, 8.026, 23.284], [-5.02, 12.817, 23.284], [-2.026, 12.218, 23.284], [-8.015, 13.416, 23.284]]}, "structure_relaxed_by_DFT": {"cell_angstrom": [[3.593, 3.593, 0.0], [-10.78, 10.78, 0.0], [0.0, 0.0, 28.784]], "elements": ["O", "O", "O", "O", "O", "O", "Zr", "Zr", "Zr", "Zr", "Zr", "Zr", "O", "O", "O", "O", "O", "O", "O", "O", "O", "O", "O", "O", "Zr", "Zr", "Zr", "Zr", "Zr", "Zr", "O", "O", "O", "O", "O", "O", "O", "O", "O", "O", "O", "O", "Zr", "Zr", "Zr", "Zr", "Zr", "Zr", "O", "O", "O", "O", "O", "O", "O", "O", "O", "O", "O", "O", "Zr", "Zr", "Zr", "Zr", "Zr", "Zr", "O", "O", "O", "O", "O", "O", "Al", "Al", "Al", "Al", "Al", "Al", "Ru", "Ru", "Ru", "Ru", "Ru", "Ru", "Al", "Al", "Al", "Al", "Al", "Al", "Ru", "Ru", "Ru", "Ru", "Ru", "Ru", "Al", "Al", "Al", "Al", "Al", "Al", "Ru", "Ru", "Ru", "Ru", "Ru", "Ru", "Al", "Al", "Al", "Al", "Al", "Al", "Ru", "Ru", "Ru", "Ru", "Ru", "Ru"], "positions_angstrom": [[-5.426, 7.185, 5.5], [-5.426, 10.779, 5.5], [-1.832, 3.592, 5.5], [-1.832, 7.185, 5.5], [-9.019, 10.779, 5.5], [1.761, 3.592, 5.5], [-3.631, 10.779, 6.444], [-7.224, 10.779, 6.444], [-0.037, 7.185, 6.444], [-3.631, 7.185, 6.444], [3.556, 3.592, 6.444], [-0.037, 3.592, 6.444], [-7.218, 8.982, 7.387], [-7.218, 12.576, 7.387], [-3.624, 5.389, 7.387], [-3.624, 8.982, 7.387], [-0.031, 1.795, 7.387], [-0.031, 5.389, 7.387], [-5.412, 7.186, 8.101], [-5.412, 10.779, 8.101], [-1.818, 3.592, 8.101], [-1.818, 7.186, 8.101], [-9.006, 10.779, 8.101], [1.775, 3.592, 8.101], [-5.389, 8.983, 9.085], [-8.983, 8.983, 9.085], [-1.796, 5.389, 9.085], [-5.389, 5.389, 9.085], [-8.983, 12.576, 9.085], [-1.796, 1.796, 9.085], [-7.187, 8.984, 10.118], [-7.187, 12.577, 10.118], [-3.594, 5.39, 10.118], [-3.594, 8.984, 10.118], [0.0, 1.797, 10.118], [0.0, 5.39, 10.118], [-5.385, 7.183, 10.701], [-5.392, 10.784, 10.708], [-1.804, 3.562, 10.705], [-1.798, 7.19, 10.716], [-8.985, 10.776, 10.71], [1.793, 3.59, 10.722], [-3.584, 10.76, 11.696], [-7.196, 10.78, 11.695], [0.01, 7.136, 11.726], [-3.576, 7.142, 11.726], [-7.205, 14.37, 11.734], [-0.023, 3.577, 11.729], [-7.107, 8.987, 12.715], [-7.169, 12.553, 12.736], [-3.666, 5.337, 12.748], [-3.635, 8.972, 12.714], [0.095, 1.786, 12.777], [-0.244, 5.356, 12.612], [-5.396, 7.157, 13.323], [-5.287, 10.811, 13.36], [-1.854, 3.488, 13.374], [-1.983, 7.152, 13.402], [-8.969, 10.744, 13.336], [1.901, 3.626, 13.349], [-5.354, 8.958, 14.222], [-5.298, 12.566, 14.323], [-1.852, 5.341, 14.314], [-1.791, 8.98, 14.324], [1.866, 1.76, 14.281], [1.974, 5.341, 14.436], [-7.085, 9.462, 15.239], [-7.117, 12.476, 15.34], [-3.691, 4.711, 15.287], [-3.635, 9.137, 15.351], [0.233, 2.475, 15.334], [0.047, 5.338, 15.007], [-1.133, 7.704, 16.996], [1.838, 7.17, 17.233], [-0.494, 11.801, 16.949], [-6.607, 13.326, 16.971], [-3.527, 12.412, 16.964], [-5.962, 17.406, 16.999], [0.651, 9.536, 16.903], [0.052, 5.37, 17.004], [-2.37, 10.157, 16.889], [-4.647, 14.919, 16.898], [-5.453, 10.847, 17.145], [-7.736, 15.566, 16.91], [-0.866, 9.844, 19.027], [2.072, 9.265, 19.052], [-3.81, 10.428, 19.066], [-6.23, 15.236, 19.035], [-3.306, 14.647, 19.131], [-9.166, 15.838, 19.054], [0.306, 7.419, 19.096], [-7.399, 17.684, 19.09], [-2.647, 8.037, 19.033], [-5.059, 12.84, 18.981], [-2.014, 12.233, 18.987], [-8.055, 13.447, 19.018], [-1.153, 7.754, 21.119], [1.841, 7.155, 21.119], [-0.554, 11.946, 21.119], [-6.544, 13.144, 21.119], [-3.549, 12.545, 21.119], [-5.945, 17.336, 21.119], [0.644, 9.55, 21.119], [0.045, 5.358, 21.119], [-2.351, 10.149, 21.119], [-4.747, 14.94, 21.119], [-5.346, 10.748, 21.119], [-7.741, 15.539, 21.119], [-0.854, 9.85, 23.224], [2.141, 9.251, 23.224], [-3.848, 10.449, 23.224], [-6.244, 15.24, 23.224], [-3.25, 14.641, 23.224], [-9.239, 15.839, 23.224], [0.344, 7.454, 23.224], [-7.442, 17.636, 23.224], [-2.65, 8.053, 23.224], [-5.046, 12.844, 23.224], [-2.052, 12.245, 23.224], [-8.041, 13.443, 23.224]]}, "run_times": ["search of a film's placings with PET-MAD (120 atoms): 190 s on 16 vCPUs (AMD EPYC).", "r²SCAN+rVV10 relaxation of a slab, 5 runs (48 to 120 atoms): 50 to 346 s each on 16 vCPUs (AMD EPYC).", "r²SCAN+rVV10 levels of a slab (120 atoms): 62 s on 16 vCPUs (AMD EPYC)."]}